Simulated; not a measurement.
{"formula": "Cs4SrCa3Br12", "space_group": "Im-3m", "property": "relaxed structure and formation energy", "method": {"name": "r²SCAN+rVV10", "program": "dft"}, "notes": ["A learned potential took the relaxation's first steps, and DFT finished it. No distortion of lower symmetry was looked for, except any that an order of spins or orbitals brings, so the crystal may be unstable against one.", "The hull is built from a list of measured and predicted phases of these elements, in the same method. Most of those were relaxed by a learned potential and then loosely by DFT, which in a few left the potential's cell as it was.", "A label such as Br1 counts that element's sites, in the structure's order.", "The formation energy is relative to bcc Cs, fcc Sr (ferromagnetic in r²SCAN+rVV10, unlike the real metal; the moments lower that metal by about 8 meV per Sr atom), fcc Ca and solid Br₂.", "Our list of phases has no other structure of this formula, so none was compared.", "The gap of a halide in r²SCAN+rVV10 is typically 25 to 35% too narrow, by our tests."], "caution": "Some of these results are doubtful; see the notes after them.", "values": {"formation_energy_eV_per_atom": -2.253, "energy_above_hull_meV_per_atom": 15, "cohesive_energy_eV_per_atom": 3.73, "band_gap_eV": 5.08, "density_g_per_cm3": 3.77, "volume_Å3_per_atom": 37.43, "magnetic_order": "none", "dimensions_of_bonding": 3, "is_polar": false, "nearest_neighbours_Å": {"Ca–Br": 2.79, "Sr–Br": 2.93, "Cs–Br": 4.04}, "neighbours": {"Cs": "12 Br (6 at 4.04 and 6 at 4.05 Å) [CsBr₁₂ cuboctahedron]", "Sr": "6 Br at 2.93 Å [SrBr₆ octahedron]", "Ca": "6 Br (2 at 2.79 and 4 at 2.86 Å) [CaBr₆ octahedron]", "Br1": "2 Ca at 2.86 Å (180° apart) and 4 Cs at 4.04 Å", "Br2": "1 Ca at 2.79 Å, 1 Sr at 2.93 Å and 4 Cs at 4.05 Å"}, "lowest_mixture_of_other_formulas": [{"formula": "CsCaBr3", "space_group": "I4/mcm", "share_of_atoms": 0.75, "formation_energy_eV_per_atom": -2.256, "structure_is_by_analogy": true}, {"formula": "CsSr2Br5", "space_group": "P2_1/c", "share_of_atoms": 0.2, "formation_energy_eV_per_atom": -2.363, "structure_is_by_analogy": true}, {"formula": "CsBr", "space_group": "Pm-3m", "share_of_atoms": 0.05, "formation_energy_eV_per_atom": -2.06, "structure_is_from": "the Materials Project"}], "energy_above_that_mixture_meV_per_atom": 15}, "structure": {"cell": {"a": 11.441}, "sites": [["Cs", "8c", 0.25, 0.25, 0.25], ["Sr", "2a", 0, 0, 0], ["Ca", "6b", 0, 0.5, 0.5], ["Br", "12d", 0.25, 0, 0.5], ["Br", "12e", 0.2559, 0, 0]], "relaxed_in": "r²SCAN+rVV10", "before_relaxation": {"source": "a calculated one from the Alexandria database", "space_group": "Im-3m", "cell": {"a": 11.666}, "sites": [["Cs", "8c", 0.25, 0.25, 0.25], ["Sr", "2a", 0, 0, 0], ["Ca", "6b", 0, 0.5, 0.5], ["Br", "12d", 0.25, 0, 0.5], ["Br", "12e", 0.2559, 0, 0]]}}, "notes_on_the_results": {"notes": ["Through its 6 Br, Sr shares corners with 6 Ca. Through its 6 Br, Ca shares corners with 2 Sr and 4 Ca (Ca–Br–Ca 180°). That count leaves out Cs.", "No moments survive from a start with parallel spins.", "Whether the band gap is direct is left open, since the calculated cell is nearly 4 copies of a smaller one, whose bands it folds together."], "on_the_method": {"known_error": "On compounds with a large volume per atom in our tests, it missed measured formation enthalpies by 0.06 eV per atom and volumes by 1.7% on average. Its competing phases and elements may have used any of our builds. Put on one zero, their energies agreed within 0.13 meV per atom in nine of ten, but about one magnetic run in fifty ended in another state."}}, "run_times": {"relaxation_and_ground_state": ["The learned potential PET-MAD, first guess at the structure, which DFT may not use (20 atoms): 8 s on 4 vCPUs (AMD EPYC).", "r²SCAN+rVV10 single point (20 atoms, 3×3×3 k-mesh, spin-polarised): 30 s on 4 vCPUs (Intel Xeon).", "r²SCAN+rVV10 relaxation, 2 runs (20 atoms): 10 s (4×4×4 k-mesh, 2 steps) and 12 s (3×3×3 k-mesh, 5 steps) on 16 vCPUs (Intel Xeon).", "r²SCAN+rVV10 single point with band energies, 2 runs (20 atoms, 3×3×3 k-mesh): 5 s (bands at 10 k-points) and 12 s (bands at 22 k-points) on 16 vCPUs.", "Together these used 13 vCPU-minutes."]}}